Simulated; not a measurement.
{"formula": "Ba2BiMnTe5", "space_group": "Cmc2_1", "property": "band gap", "method": {"name": "HSE06, without phonons or spin–orbit coupling", "program": "dft", "known_error": "In our tests HSE06 and r²SCAN disagreed on which magnets are half-metals, as on Co₂MnSi and Co₂FeSi, and we have no test of one spin's gap against measurement."}, "notes": ["HSE06 exaggerates a metal's splitting of the spins, and can make a half-metal of one that really has no such gap, or no moments.", "The calculation keeps the crystal's symmetry, so it could miss a gap that needs orbitals or charges to order, or atoms to pair.", "The remaining notes are on the crystal's structure and ground state.", "r²SCAN+rVV10 can give a metal moments that are too large, or that the real one lacks, and can choose the wrong order."], "values": {"band_gap_eV": 0.0, "gap_of_one_spin_eV": 2.02}, "structure": {"cell": {"a": 4.607, "b": 19.957, "c": 13.933}, "sites": [["Ba", "4a", 0, 0.1172, 0], ["Ba", "4a", 0, 0.1245, 0.3593], ["Bi", "4a", 0, 0.2004, 0.6624], ["Mn", "4a", 0, 0.4445, 0.2708], ["Te", "4a", 0, 0.0248, 0.6804], ["Te", "4a", 0, 0.2938, 0.0136], ["Te", "4a", 0, 0.3132, 0.3234], ["Te", "4a", 0, 0.3475, 0.6788], ["Te", "4a", 0, 0.4938, 0.938]], "relaxed_in": "r²SCAN+rVV10", "starting_structure": "a calculated one from the Alexandria database"}, "ground_state": {"method": "r²SCAN+rVV10", "program": "dft", "energy_above_hull_meV_per_atom": 51, "band_gap_eV": 0.0, "band_gap_with_spin_orbit_eV": 0.0, "magnetic_order": "ferromagnetic"}, "notes_on_the_results": {"notes": ["It is a half-metal in HSE06: the minority spin has a gap of 2.02 eV, with the Fermi level about 0.2 eV above the gap's lower edge.", "In r²SCAN+rVV10 it is a half-metal too."]}, "run_times": {"this_property": ["HSE06 single point with band energies, 2 runs (18 atoms, 24 k-points, bands at 10 k-points, spin-polarised): 4.3 to 5.3 min each on 32 vCPUs (Intel Xeon).", "PBEsol+U single point, 2 runs (18 atoms, 10 k-points, spin-polarised): 35 to 38 s each on 4 vCPUs (Intel Xeon).", "PBEsol+U search for the lowest filling of the orbitals (18 atoms, 10 k-points, spin-polarised, light settings): 74 s on 4 vCPUs (Intel Xeon).", "Together these used 5.3 vCPU-hours."]}}